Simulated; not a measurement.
{"formula": "La5Sb4S", "space_group": "Immm", "property": "optical response and colour of a metal", "method": {"name": "r²SCAN+rVV10", "program": "dft", "known_error": "In our tests on 21 metals, its reflectance near 633 nm missed the measured one by 4 percentage points in the median, but by 19 to 28 in copper, TiN and AuAl₂, and in an earlier test by 38 in VN."}, "notes": ["The spectrum is that of independent particles, without local fields or spin–orbit coupling. The free electrons' damping isn't calculated, but taken as 0.1 eV. The transitions between bands are smeared by 0.1 eV, and their lifetimes, which would smooth peaks and dips, are left out.", "A reflectance is a flat surface's at normal incidence, and the colour is that of its mirror reflection in daylight. They and ε are means over polarisations. The film is free-standing and has that mean ε, and the sunlight is AM1.5G. The sphere is far smaller than the wavelength, and a value for a range is a mean over photon energy.", "r²SCAN+rVV10 misplaces the f levels of La, so the transitions from or to them are unreliable.", "The lowest plasmon is taken as the first energy at which ε₁ rises through zero with an ε₂ under 2, or under 5 if that zero is sharp. The strongest peak of energy loss can lie far higher."], "structure": {"cell": {"a": 4.524, "b": 6.43, "c": 22.632}, "sites": [["La", "2a", 0, 0, 0], ["La", "4i", 0, 0, 0.2015], ["La", "4i", 0, 0, 0.4067], ["Sb", "4j", 0.5, 0, 0.0992], ["Sb", "4j", 0.5, 0, 0.3048], ["S", "2d", 0.5, 0, 0.5]], "relaxed_in": "r²SCAN+rVV10", "starting_structure": "a calculated one from the Alexandria database"}, "values": {"unscreened_plasma_energy_of_free_electrons_eV": 2.69, "least_unscreened_plasma_energy_over_polarisations_eV": 2.42, "polarisation_of_plasmon_and_onset": "along a", "lowest_plasmon_eV": 0.81, "interband_onset_eV": null, "width_of_clear_window_above_plasmon_eV": 0.16, "reflectance_percent": {"450 nm": 36, "550 nm": 35, "633 nm": 34, "650 nm": 35}, "permittivity_at_633_nm": {"ε1": 8.5, "ε2": 8.5}, "interband_ε2": {"0.5 eV": 3.2, "0.75 eV": 1.2, "1 eV": 1.4, "1.25 eV": 3.8, "1.5 eV": 7.7, "2 eV": 8.3, "3 eV": 9.9, "5 eV": 8.3}, "colour_CIELAB": {"L*": 66, "a*": -1, "b*": -1, "C*": 2}, "sunlight_absorbed_by_an_opaque_piece_percent": 65, "daylight_through_a_10_nm_film_percent": 42, "width_of_hyperbolic_range_eV": 0.0, "absorption_of_a_small_sphere_in_water_um2_per_um3": {"400 to 700 nm": 12, "700 to 1350 nm": 3.7}, "mean_interband_ε2_from_800_to_2500_nm": 3.1}, "ground_state": {"method": "r²SCAN+rVV10", "program": "dft", "energy_above_hull_meV_per_atom": 25, "magnetic_order": "none"}, "notes_on_the_results": {"notes": ["The free electrons' plasma energy is 2.69 eV (2.8 along a, 2.8 along b and 2.4 along c). The plasmon is given for light polarised along a, where the crystal conducts best. With the transitions between bands, the lowest plasmon lies at 0.81 eV, where that polarisation's ε₁ rises through zero and ε₂, with the free electrons' part, is 2.0. With such a loss a zero counts only if its width is under a fifth of its energy, and this one's width is 0.10 eV, which depends on the assumed damping. By axis, the lowest plasmons are: 0.81 eV along a, 0.78 eV along b and 0.81 eV along c.", "Up to 8 eV, the mean ε₂ of the transitions between bands has local peaks of 10 at 3.6 eV and 9.3 at 5.4 eV. For light polarised along a, the ε₂ of the transitions between bands is already over 1 at 0.3 eV, the lowest energy that is looked at, so no onset is given. But it falls under 1 higher up. Counting only energies below 5 eV, it stays there longest from 0.53 eV, and that stretch ends at 0.97 eV. It stays under 1 from the plasmon up to 0.97 eV, which is a clear window of 0.16 eV.", "At 633 nm, depending on the polarisation, it reflects 33% along a, 36% along b and 34% along c, a contrast of 3 points.", "Between 0.5 and 5 eV, a small sphere of it in water absorbs with its most prominent peak at 0.73 eV, where its cross-section for each volume is 24 μm² per μm³ and ε is −3.4 + 2.6i for the polarisation that absorbs most. By 5 eV that cross-section has risen further, to 42. The sphere's plasmon needs ε₁ near −3.5 and a small ε₂.", "From 5.54 eV to 5.78 eV, ε₁ is negative for one polarisation and positive for another. But to count as hyperbolic it has to be larger in size than ε₂ in both, and no such range is 0.05 eV wide. Within that stretch it comes nearest at 5.68 eV, where ε is 0.50 + 8.7i along a, −0.41 + 9.2i along b and −0.50 + 8.6i along c."]}, "run_times": {"this_property": ["r²SCAN+rVV10 single point with independent-particle optics (10 atoms, 240 k-points, 120-point k-mesh for the optics, 210 bands, k·p interpolation between the k-points): 84 s on 16 vCPUs (Intel Xeon)."]}}